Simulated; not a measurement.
{"formula": "Ga", "space_group": "Cmce", "property": "plasma frequency and Fermi velocity", "method": {"name": "r²SCAN", "program": "The DFT code and BoltzTraP2 26.3.1", "known_error": "In our tests on 28 metals, its plasma frequencies missed the measured ones by 13% in the median and were mostly too high, most of all in the magnets Fe and FeSn, at 1.7 and 2.6 times the measured."}, "notes": ["BoltzTraP2 interpolated the bands from 2987 irreducible k-points. The sums over the Fermi surface are at 300 K, without spin–orbit coupling. The plasma frequency is Drude's, unscreened. All electrons are taken to have one mean free path λ, which isn't calculated. Correlations that make electrons heavier are left out."], "caution": "Some of these results are doubtful; see the notes after them.", "values": {"plasma_frequency_eV": 5.34, "rms_fermi_velocity_1e5_m_per_s": 11.3, "resistivity_times_mean_free_path_1e-16_ohm_m2": 21.8, "lowest_plasma_frequency_eV": 2.71, "highest_plasma_frequency_eV": 7.49, "resistivity_times_mean_free_path_along_best_axis_1e-16_ohm_m2": 11.9, "resistivity_times_mean_free_path_along_worst_axis_1e-16_ohm_m2": 61.4}, "structure": {"cell": {"a": 4.463, "b": 7.597, "c": 4.529}, "sites": [["Ga", "8f", 0, 0.1558, 0.0848]], "relaxed_in": "r²SCAN", "starting_structure": "a measured one from the Crystallography Open Database"}, "ground_state": {"method": "r²SCAN", "program": "dft", "energy_above_hull_meV_per_atom": 0, "magnetic_order": "none"}, "notes_on_the_results": {"notes": ["The plasma frequency is 7.49 eV along a, 4.69 along c and 2.71 along b, with a root mean square of 5.34.", "The resistivity times λ is 11.9 × 10⁻¹⁶ Ω m² along a, 26.7 along c and 61.4 along b, with a harmonic mean of 21.8.", "These figures aren't quite converged: between the two densest k-meshes that were used, the lowest, the middle and the highest plasma frequency differ by 0.08, 0.14 and 0.29 eV, and their root mean square by 4%."]}, "run_times": {"this_property": ["r²SCAN single point with band energies, 5 runs (4 atoms, 576 k-points): from 10 s (bands at 320 k-points) to 16 s (bands at 456 k-points) on 4 vCPUs, summing to 66 s.", "r²SCAN single point with band energies, 2 runs (4 atoms, 576 k-points): 5 s (bands at 1,128 k-points) and 12 s (bands at 2,987 k-points) on 16 vCPUs (AMD EPYC).", "BoltzTraP2, band interpolation and Boltzmann transport, 4 runs (4 atoms, 6 bands): from 10 s (170 irreducible k-points) to 73 s (2,987 irreducible k-points) on 4 vCPUs (Intel Xeon), summing to 1.8 min.", "Together these used 16 vCPU-minutes."]}}